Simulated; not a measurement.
{"step": "SiI3CH3* → SiI2CH3* + I*", "face": "ZrSi₂(021)", "about": "Part of a network of reactions for the thermal atomic layer deposition of ZrSi2 on itself. The slab was cut from the crystal at rev-vdW-DF2's lattice (a = 3.698, b = 14.789, c = 3.674 Å), and is 8.9 Å thick, with its lowest 56% of atoms held and Si outermost. In rev-vdW-DF2 it had the lowest surface energy, by only 2.8%, of 36 endings of 9 low-index faces that aren't polar, each in its smallest cell, at chemical potentials midway between those of the film's equilibria with its two neighbouring solids. In rev-vdW-DF2's tests of this slab with Cl, CO and an adatom, a finer k-mesh than the energies' moved an energy of adsorption by up to 0.02 eV (1.3%), a wider cell (where the site was the same) by 0.03 eV (2.3%), and more held layers by 0.10 eV (7.1%), where the percentages are of those energies' mean size. By rev-vdW-DF2's static energies this ending would take up more Si even at the film's Si-poor limit, so a lone fragment here binds to a face that would probably be partly covered.", "method": "Plane-wave PAW DFT in our DFT code. rev-vdW-DF2 made the structures and vibrations, from starts that learned potentials proposed, and r²SCAN+rVV10, optB88-vdW and RPBE are single points on those structures. optB88-vdW is close kin to rev-vdW-DF2, so their agreement shows little, and RPBE has no dispersion, so it binds large fragments too weakly. A star marks what is adsorbed. Each fragment is alone in its cell on a clean face, where a film that grows is crowded and rough. Energies are electronic, with no zero-point energy unless they say so. The slab is Zr18Si36, with its lowest 30 atoms held, in a cell of 0.92 nm² by 27.5 Å, with a dipole correction. Its k-mesh is 2×2 shifted for structures and 3×3 for energies, which are extrapolated from a Gaussian smearing of 0.2 eV. Each energy had a search for lower electronic states. rev-vdW-DF2's also tested for a magnet, and the other methods have spin only where it found one. Wavenumbers are with the slab held still, so by the reduced mass the stretch of a bond to one of its atoms is too low, by up to about half where that atom is much the lighter. Reactants and products are each at their lowest found, and apart, from runs that aren't among those timed here. For a metal complex that any cycle doses, a whole silane, H2, O2, O3 and N2O, that is only among the forms in which it lands from the gas. Free molecules and solids were relaxed in rev-vdW-DF2 too, in cells and meshes of their own, and each method has one cutoff for them and the slab. Atoms count as bonded within 1.22 times the sum of their covalent radii plus 0.1 Å, and hollows of different stacking aren't told apart.", "search": "The learned potential PET-MAD began 18 scans and 40 guesses with the bonds half made, and refined the lowest, which it also tried at 24 other places. Another learned potential climbed from 32 copies of the lowest tops. DFT tried 4 of the lowest paths, and a lower one may exist. Moves between sites and conformers are taken to be faster than the step. One calculator jumped between all these structures, which is the likely cause of any warning on its trajectory's energy.", "known_errors": ["Against 15 barriers of small molecules on Ru, Rh, Ir and NiAl, derived from measurements (three are those of functionals that match molecular beams, one of them RPBE), the mean absolute error was 0.41 eV (46% of the mean size) in rev-vdW-DF2, 0.50 (55%) in r²SCAN+rVV10, 0.35 (39%) in optB88-vdW and 0.16 (18%) in RPBE. On average rev-vdW-DF2 put the 7 from the gas 0.56 eV (77%) too low, the 5 splittings on the surface 0.29 eV (31%) too low and the 3 recombinations 0.28 eV (22%) too high. In rev-vdW-DF2, 29 differences between them of over 0.2 eV (0.87 on average) were 58% off, and 86% had the right sign. So rev-vdW-DF2 missed our pass mark (0.2 eV and 25%, with differences under 50% off and 85% right in sign). RPBE met it. Trends between faces are barely tested. No measured case had a halogen, a precursor or a large ligand, or was on Mo or a silicide.", "A random 162 steps were searched again on PET-MAD alone, about three times as hard and from another seed. In rev-vdW-DF2 its top was over 0.1 eV lower (about 14% of a typical barrier) in 24, and that much higher in 11. Only 10 of the lower ones were converged saddles that lead to the products, and those were at most 0.5 eV lower.", "As a test of the program alone, VASP made r²SCAN+rVV10 single points on the same structures for 1099 steps of smaller fragments without spin. Its barriers differed from our DFT code's by a mean 0.004 eV (0.6% of their mean size), and by at most 0.03."], "outcome": "The top is a saddle that was converged on DFT's forces, with a negative curvature along its mode. DFT relaxations from its two sides gave the structures before and after it. Those could stop at 0.05 eV/Å, so either may be a shelf and no true minimum.", "top_above_the_reactants_eV": {"rev-vdW-DF2": 0.1, "r²SCAN+rVV10": 0.18, "optB88-vdW": 0.12, "RPBE": -0.03, "range": "0.21 eV, 195% of their mean size (0.08 eV without RPBE)"}, "top_above_the_free_molecule_eV": {"rev-vdW-DF2": -0.71, "r²SCAN+rVV10": -0.57, "optB88-vdW": -0.75, "RPBE": 0.58, "range": "1.33 eV, 204% of their mean size (0.18 eV without RPBE)", "signs": "differ, but only by RPBE's"}, "reaction_energy_eV": {"rev-vdW-DF2": -1.77, "r²SCAN+rVV10": -1.98, "optB88-vdW": -1.71, "RPBE": -1.61, "range": "0.37 eV, 21% of their mean size (0.27 eV without RPBE)", "signs": "agree"}, "rates": {"about": "By transition-state theory, at kT/h over the highest in free energy of the top and the two sides, with no tunnelling, diffusion or count of equivalent paths. Where two fragments meet, a constant is per site, and is to be multiplied by both coverages. The adsorbate's atoms vibrate harmonically on a rigid slab, with imaginary modes and those under 50 cm⁻¹ raised to that, which understates the entropy of what is loosely bound.", "°C": [200, 300, 400], "forward": {"rev-vdW-DF2_zero_point_change_to_the_top_eV": -0.02, "rev-vdW-DF2_prefactor_over_the_top_at_300_°C_per_s": "3.9e+12", "log10_rate_constant_per_s": {"rev-vdW-DF2": [11.7, 11.9, 12.0], "r²SCAN+rVV10": [10.9, 11.2, 11.4], "optB88-vdW": [11.5, 11.7, 11.9], "RPBE": [13.0, 13.0, 13.0], "range": [2.1, 1.8, 1.6], "range_without_RPBE": [0.8, 0.7, 0.6]}}, "backward": {"rev-vdW-DF2_zero_point_change_to_the_top_eV": -0.02, "rev-vdW-DF2_prefactor_over_the_top_at_300_°C_per_s": "4.3e+12", "log10_rate_constant_per_s": {"rev-vdW-DF2": [-7.2, -3.7, -1.2], "r²SCAN+rVV10": [-10.2, -6.2, -3.4], "optB88-vdW": [-6.7, -3.3, -0.9], "RPBE": [-4.2, -1.2, 0.9], "range": [6.0, 5.0, 4.3], "range_without_RPBE": [3.5, 2.9, 2.5]}}, "from_the_gas": {"about": "Of an ideal gas that is trapped at every collision, and then either leaves or takes this step, on 15 sites a nm².", "collisions_per_site_and_s_at_10_Pa": [3900.0, 3600.0, 3300.0], "log10_chance_per_collision": {"rev-vdW-DF2": [0.0, 0.0, -0.1], "r²SCAN+rVV10": [-0.1, -0.3, -0.6], "optB88-vdW": [0.0, 0.0, -0.1], "RPBE": [-11.4, -10.0, -9.1], "range": [11.4, 10.0, 9.0], "range_without_RPBE": [0.1, 0.3, 0.5]}}}, "in_rev-vdW-DF2": {"apart": {"SiI3CH3*": "I to 1 Zr (×2)", "SiI2CH3*": "Si to 1 Si; I to 1 Zr (×2)", "I*": "I to 1 Si and 1 Zr"}, "along_the_path": {"before": {"eV_against_the_top_on_the_structures_mesh": -0.05, "parting_Si5–I6_Å": 2.57, "bonded": "I to 1 Zr (×2)"}, "top": {"eV_against_the_top_on_the_structures_mesh": 0.0, "parting_Si5–I6_Å": 2.67, "bonded": "I to 1 Zr (×2)"}, "after": {"eV_against_the_top_on_the_structures_mesh": -1.31, "parting_Si5–I6_Å": 4.66, "bonded": "Si to 1 Si; I to 1 Si and 1 Zr; I to 1 Zr"}}, "at_the_top": {"bonds_to_the_slab_Å": {"I6–Zr(s)": [2.99], "I8–Zr(s)": [3.24]}, "own_bonds_Å": {"C1–H2": 1.1, "C1–H3": 1.1, "C1–H4": 1.1, "C1–Si5": 1.89, "Si5–I6": 2.67, "Si5–I7": 2.5, "Si5–I8": 2.6}, "bader_charge_e": -0.2, "bader_charges_e": {"C1": -0.72, "H2": 0.04, "H3": 0.04, "H4": 0.04, "Si5": 1.52, "I6": -0.32, "I7": -0.46, "I8": -0.35}, "work_function_eV": {"clean": 4.95, "with_it": 4.69}, "d_band_centre_of_the_bonded_atoms_when_clean_eV": 1.3, "largest_move_of_a_slab_atom_Å": 0.12, "wavenumbers_cm-1": "31i 17 20 42 46 51 68 76 82 101 120 153 210 287 306 661 753 765 1214 1382 1386 2936 3020 3033", "structure_Å": "C1 0.00 0.00 3.30; H2 -0.38 0.08 4.33; H3 0.50 -0.97 3.18; H4 -0.83 0.06 2.58; Si5 1.25 1.38 2.98; I6 3.59 0.66 1.93; I7 2.00 2.16 5.22; I8 0.10 3.51 2.03; Zr(s) 3.25 1.18 -1.00; Zr(s) 0.34 3.15 -1.17"}}, "notes": ["SiI3CH3* is taken as it lands from the gas, with no full bond from its Si to the slab. A form with one may be much lower, and may be the one in which it lands on another face.", "In RPBE the reactant lies above the free molecule at this structure, so that method's rates here mean little."], "run_times": ["a search for a fragment's poses with the learned potential PET-MAD (62 atoms): 564 s on 16 vCPUs (Intel Xeon).", "a search for a step's saddles with the learned potential PET-MAD (62 atoms): 728 s on 16 vCPUs (AMD EPYC).", "rev-vdW-DF2 search for a saddle and its ends in our DFT code, with the learned potential PET-MAD choosing the steps, 2 runs (62 atoms): 481 to 696 s each on 16 vCPUs (AMD EPYC, Intel Xeon).", "rev-vdW-DF2 relaxation of a slab in our DFT code (54 atoms): 18 s on 16 vCPUs (AMD EPYC).", "rev-vdW-DF2 single point on a slab in our DFT code, with a search for lower electronic states, 3 runs (54 to 62 atoms): 10 to 841 s each on 16 vCPUs (AMD EPYC, Intel Xeon).", "r²SCAN+rVV10 single point on a slab in our DFT code, with a search for lower electronic states, 2 runs (54 to 62 atoms): 152 to 227 s each on 16 vCPUs (Intel Xeon).", "optB88-vdW single point on a slab in our DFT code, with a search for lower electronic states, 2 runs (54 to 62 atoms): 38 to 75 s each on 16 vCPUs (Intel Xeon).", "RPBE single point on a slab in our DFT code, with a search for lower electronic states, 2 runs (54 to 62 atoms): 21 to 42 s each on 16 vCPUs (AMD EPYC, Intel Xeon).", "searches for saddles and their ends with a learned potential, and not DFT (62 atoms): 26 s on one shared H100.", "rev-vdW-DF2 force constants of an adsorbate by finite differences in our DFT code, 2 runs (62 atoms): 193 to 235 s each on 16 vCPUs (AMD EPYC)."]}